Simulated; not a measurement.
{"formula": "LiMgPdSn", "space_group": "F-43m", "property": "optical response and colour of a metal", "method": {"name": "r²SCAN", "program": "dft", "known_error": "In our tests on 21 metals, its reflectance near 633 nm missed the measured one by 4 percentage points in the median, but by 19 to 28 in copper, TiN and AuAl₂, and in an earlier test by 38 in VN."}, "notes": ["The spectrum is that of independent particles, without local fields or spin–orbit coupling. The free electrons' damping isn't calculated, but taken as 0.1 eV. The transitions between bands are smeared by 0.1 eV, and their lifetimes, which would smooth peaks and dips, are left out.", "A reflectance is a flat surface's at normal incidence, and the colour is that of its mirror reflection in daylight. They and ε are means over polarisations. The film is free-standing and has that mean ε, and the sunlight is AM1.5G. The sphere is far smaller than the wavelength, and a value for a range is a mean over photon energy. The dip is the lowest clear local minimum from 390 to 750 nm, and its place is only rough.", "The lowest plasmon is taken as the first energy at which ε₁ rises through zero with an ε₂ under 2, or under 5 if that zero is sharp. The strongest peak of energy loss can lie far higher."], "structure": {"cell": {"a": 6.46}, "sites": [["Li", "4a", 0, 0, 0], ["Mg", "4c", 0.25, 0.25, 0.25], ["Pd", "4b", 0.5, 0.5, 0.5], ["Sn", "4d", 0.75, 0.75, 0.75]], "relaxed_in": "r²SCAN", "starting_structure": "a measured one from the Crystallography Open Database"}, "values": {"unscreened_plasma_energy_of_free_electrons_eV": 6.55, "lowest_plasmon_eV": 1.96, "interband_onset_eV": null, "width_of_clear_window_above_plasmon_eV": 0.23, "reflectance_percent": {"450 nm": 45, "550 nm": 20, "633 nm": 17, "650 nm": 41}, "permittivity_at_633_nm": {"ε1": 0.03, "ε2": 1.2}, "dip_in_reflectance": {"wavelength_nm": 610, "reflectance_percent": 5}, "interband_ε2": {"0.5 eV": 36, "0.75 eV": 7.1, "1 eV": 2.5, "1.25 eV": 1.3, "1.5 eV": 0.91, "2 eV": 0.62, "3 eV": 19, "5 eV": 6.2}, "colour_CIELAB": {"L*": 52, "a*": 3, "b*": -35, "C*": 35}, "sunlight_absorbed_by_an_opaque_piece_percent": 35, "daylight_through_a_10_nm_film_percent": 75, "absorption_of_a_small_sphere_in_water_um2_per_um3": {"400 to 700 nm": 17, "700 to 1350 nm": 12}, "mean_interband_ε2_from_800_to_2500_nm": 6.2}, "ground_state": {"method": "r²SCAN", "program": "dft", "energy_above_hull_meV_per_atom": 0, "magnetic_order": "none"}, "notes_on_the_results": {"notes": ["With the transitions between bands, the lowest plasmon lies at 1.96 eV, where the mean ε₁ rises through zero and ε₂, with the free electrons' part, is 1.2.", "Up to 8 eV, the mean ε₂ of the transitions between bands has local peaks of 19 at 3.3 eV and 7.6 at 6.8 eV. It is already over 1 at 0.3 eV, the lowest energy that is looked at, so no onset is given. But it falls under 1 higher up. Counting only energies below 5 eV, it stays there longest from 1.43 eV, and that stretch ends at 2.19 eV. It stays under 1 from the plasmon up to 2.19 eV, which is a clear window of 0.23 eV.", "Between 0.5 and 5 eV, a small sphere of it in water absorbs with its most prominent peak at 1.79 eV, where its cross-section for each volume is 132 μm² per μm³ and ε is −3.5 + 1.5i. The sphere's plasmon needs ε₁ near −3.5 and a small ε₂."]}, "run_times": {"this_property": ["r²SCAN single point with independent-particle optics (4 atoms, 1,024 k-points, 26 empty bands): 40 s on 4 vCPUs (AMD EPYC)."]}}